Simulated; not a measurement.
{"formula": "LaMn4Sb12", "space_group": "Im-3", "property": "electric field gradients and quadrupole couplings", "method": {"name": "r²SCAN", "program": "dft", "known_error": "In our tests on 74 crystals, none a known magnet or with a U, 83 quadrupole couplings lay typically 10% from the measured ones, but small ones can be far off, and in four salts with nearly degenerate d orbitals Fe's Mössbauer splittings were mostly 1.6 to 3 times too large."}, "notes": ["The gradients are for atoms at rest. Vzz is the tensor's principal value of largest size. A coupling is the size of eQVzz/h, for the isotope's tabulated quadrupole moment Q (Stone, IAEA, INDC(NDS)-0833, 2021).", "Spin–orbit coupling is left out, which can move the gradients at and beside Sb. In our tests it moved some heavy elements' by next to nothing, and Bi's in Bi₂Se₃ by over half.", "The remaining notes are on the crystal's structure and ground state.", "r²SCAN can give a metal moments that are too large, or that the real one lacks, and can choose the wrong order."], "caution": "Some of these results are doubtful; see the notes after them.", "structure": {"cell": {"a": 9.571}, "sites": [["La", "2a", 0, 0, 0], ["Mn", "8c", 0.25, 0.25, 0.25], ["Sb", "24g", 0, 0.1505, 0.3384]], "relaxed_in": "r²SCAN", "starting_structure": "a calculated one from the Alexandria database"}, "values": {"sites": {"La": {"Vzz_1e21_V_per_m2": -1.44, "asymmetry": 0.84, "isotope": "139La", "quadrupole_coupling_size_MHz": 7.16, "highest_NQR_line_MHz": 1.42}, "Mn": {"Vzz_1e21_V_per_m2": 0.27, "asymmetry": 0.63, "isotope": "55Mn", "quadrupole_coupling_size_MHz": 2.13, "highest_NQR_line_MHz": 0.598}, "Sb": {"Vzz_1e21_V_per_m2": -17.5, "asymmetry": 0.5, "Vzz_axis": "along ⟨100⟩", "isotope": "121Sb", "quadrupole_coupling_size_MHz": 230, "highest_NQR_line_MHz": 66.0}}}, "ground_state": {"method": "r²SCAN", "program": "dft", "energy_above_hull_meV_per_atom": 86, "magnetic_order": "antiferromagnetic"}, "notes_on_the_results": {"notes": ["By Löwdin's projections, Sb's p orbital along the axis of Vzz holds 1.29 electrons, and the two across it 1.07 each on average. These counts move charge from anions to cations, so they compare only between sites with like neighbours, and to about 0.03 electron. In our tests such counts followed large changes of a gradient, but not always those of about 10%.", "At La and Mn, a coarser mesh of k-points may change the gradient by up to a quarter, or by 0.04 × 10²¹ V/m² where it is small.", "The gradients are those of the magnetic state, whose order, uneven filling of the orbitals or slight distortion can give a site a gradient or an asymmetry that the structure's symmetry forbids. Where it makes a site's atoms differ, the largest is given. Vzz runs from −17.5 to −15.2 at Sb. An NQR line leaves out the hyperfine field of that order, which would split it.", "Where the asymmetry is near 1, Vzz's sign and axis say little.", "The remaining notes are on the crystal's structure and ground state.", "In its magnetic order, a distortion strains the crystal by up to 0.3% and shifts atoms by up to 0.02 Å, which is averaged out in the structure that is given."]}, "run_times": {"this_property": ["r²SCAN single point with electric field gradients, 2 runs (34 atoms, spin-polarised): 2.1 min (54 k-points) and 4.2 min (128 k-points) on 16 vCPUs (Intel Xeon).", "r²SCAN single point (34 atoms, 108 k-points, spin-polarised): 5.7 min on 16 vCPUs (Intel Xeon).", "Together these used 3.2 vCPU-hours."]}}